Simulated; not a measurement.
{"formula": "Ag3S2", "space_group": "Fdd2", "property": "orbital make-up of the electronic states", "method": {"name": "r²SCAN, with Löwdin's projections of the states", "program": "our DFT code", "known_error": "In our tests on 61 crystals, our DFT code and VASP agreed within 0.05 eV on a centre and 1 point on a share nine times in ten, but another choice of orbitals often changes a share by 10 to 60% of itself, and typically moves a centre by 0.1 eV, or by 0.3 for an early metal's d and 0.7 for a metal's p."}, "notes": ["Our DFT code projects the states on free atoms' orbitals, made orthogonal by Löwdin's method, and our own script averages over energy, so counts and shares are approximate.", "A shell's centre is the mean energy of the middle 80% of its filled states, over all its element's atoms, and its marks are the means around their 10% and 90% points. Its count includes its share of the bonds, so a formally empty shell has one too.", "Energies are from the Fermi level, and states are counted down to −12 eV, or −17 for S 3p. A shell may have gaps between its marks, so its centre is a mean and needn't be a level. Weight in a distant band can pull a mark far out, and the centre too.", "Densities of states are of both spins, and are converged to about 5%, except beside narrow peaks and in dips. Those at the Fermi level are averaged over about 0.1 eV, so beside a steep edge they take in its tail.", "The rest of the states lies in shells that aren't named, such as most elements' outer s, or in no orbital, as between the atoms. Most metals' empty p shells aren't projected on, so their neighbours' counts and shares take in part of that weight."], "structure": {"cell": {"a": 12.924, "b": 16.618, "c": 3.769}, "sites": [["Ag", "8a", 0, 0, 0], ["Ag", "16b", 0.0458, 0.1554, 0.3782], ["S", "16b", 0.1213, 0.2744, 0.7597]], "relaxed_in": "r²SCAN", "starting_structure": "a calculated one from the Alexandria database"}, "values": {"filled_shells": {"Ag 4d": {"electrons_per_atom": 9.7, "centre_eV": -4.04, "lower_mark_eV": -5.5, "upper_mark_eV": -2.4}, "S 3p": {"electrons_per_atom": 4.8, "centre_eV": -3.39, "lower_mark_eV": -5.9, "upper_mark_eV": -0.8}}, "states_at_the_fermi_level_per_eV_per_atom": 0.47, "mean_states_per_eV_per_atom_in_ranges_from_the_fermi_level": {"−1.5 to 0 eV": 0.49, "−0.3 to 0 eV": 0.37, "0 to 0.3 eV": 0.51, "0 to 1.5 eV": 0.14}, "shares_at_the_fermi_level_percent": {"S 3p": 63, "Ag 4d": 28, "the rest": 9}, "states_at_the_fermi_level_per_eV_per_atom_of_its_element": {"Ag 4d": 0.22, "S 3p": 0.75}}, "ground_state": {"method": "r²SCAN", "program": "our DFT code", "energy_above_hull_meV_per_atom": 69, "magnetic_order": "none"}, "notes_on_the_results": {"notes": ["Within 1.5 eV of the Fermi level the density of states, per eV and atom and averaged over about 0.1 eV, is highest (0.88) at the lower end of that range. Unaveraged, it is under 0.002, as in a gap or a very light band, from about +0.58 to +1.03 eV."]}, "run_times": {"this_property": ["Our DFT code, r²SCAN single point with density of states (10 atoms, 10×10×10 k-mesh, 19×19×19 k-mesh for the density of states): 2.0 min on 16 vCPUs (AMD EPYC)."]}}